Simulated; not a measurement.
{"formula": "TaV2Pd8", "space_group": "C2/m", "property": "plasma frequency and Fermi velocity", "method": {"name": "r²SCAN", "program": "The DFT code and BoltzTraP2 26.3.1", "known_error": "In our tests on 28 metals, its plasma frequencies missed the measured ones by 13% in the median and were mostly too high, most of all in the magnets Fe and FeSn, at 1.7 and 2.6 times the measured."}, "notes": ["BoltzTraP2 interpolated the bands from 8005 irreducible k-points. The sums over the Fermi surface are at 300 K, without spin–orbit coupling, averaged over magnetic domains. The plasma frequency is Drude's, unscreened. All electrons are taken to have one mean free path λ, which isn't calculated. Correlations that make electrons heavier are left out.", "These are the figures of the magnetic order that is given, and can change much with that order.", "The remaining notes are on the crystal's structure and ground state.", "r²SCAN can give a metal moments that are too large, or that the real one lacks, and can choose the wrong order."], "caution": "The crystal's structure or ground state is in some doubt; see the notes after the results.", "values": {"plasma_frequency_eV": 2.01, "rms_fermi_velocity_1e5_m_per_s": 1.78, "resistivity_times_mean_free_path_1e-16_ohm_m2": 24.0, "lowest_plasma_frequency_eV": 1.89, "highest_plasma_frequency_eV": 2.17, "resistivity_times_mean_free_path_along_best_axis_1e-16_ohm_m2": 20.9, "resistivity_times_mean_free_path_along_worst_axis_1e-16_ohm_m2": 27.7}, "structure": {"cell": {"a": 14.035, "b": 3.913, "c": 6.221, "beta": 106.73}, "sites": [["Ta", "2a", 0, 0, 0], ["V", "4i", 0.278, 0, 0.3575], ["Pd", "4i", 0.0986, 0, 0.4526], ["Pd", "4i", 0.1813, 0, 0.9165], ["Pd", "4i", 0.3604, 0, 0.8108], ["Pd", "4i", 0.4558, 0, 0.2687]], "relaxed_in": "r²SCAN", "starting_structure": "a calculated one from the Alexandria database"}, "ground_state": {"method": "r²SCAN", "program": "dft", "energy_above_hull_meV_per_atom": 37, "magnetic_order": "antiferromagnetic"}, "notes_on_the_results": {"notes": ["The plasma frequency is 2.17 eV at 11° from [101], 1.98 along b and 1.89 at 20° from c, with a root mean square of 2.01. On their own k-mesh, these sums have 0.73 states per eV and atom at the Fermi level.", "The resistivity times λ is 20.9 × 10⁻¹⁶ Ω m² at 12° from [101], 24.4 along b and 27.7 at 21° from c, with a harmonic mean of 24.0.", "The remaining notes are on the crystal's structure and ground state.", "A non-collinear magnetic order, of which none was calculated, is likely to be lower.", "In its magnetic order, a distortion shifts atoms by up to 0.02 Å, which is averaged out in the structure that is given."]}, "run_times": {"this_property": ["r²SCAN single point with band energies, 56 runs (22 atoms, 320 k-points, spin-polarised): from 83 s (bands at 128 k-points) to 4.8 min (bands at 160 k-points) on 16 vCPUs, summing to 2.6 h.", "BoltzTraP2, band interpolation and Boltzmann transport, 4 runs (22 atoms, 22 bands): from 4 s (128 irreducible k-points) to 36 s (2,722 irreducible k-points) on 4 vCPUs (Intel Xeon), summing to 51 s.", "BoltzTraP2, band interpolation and Boltzmann transport (22 atoms, 22 bands, 8,005 irreducible k-points): 2.9 min on 32 vCPUs (Intel Xeon).", "Together these used 43 vCPU-hours."]}}